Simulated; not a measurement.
{"material": "amorphous SiO₂/largely crystalline HfO₂ with an oxide layer of 75% Pm and 25% Lu", "family": "dipole layers between amorphous silica and largely crystalline hafnia", "design": {"dopant": "Pm", "codopant": "Lu", "share": 25}, "added_cations_1e14_per_cm2": {"Lu": 1.81, "Pm": 5.44}, "method": "Learned potentials made this structure. NEP89 quenched the two films, and PET-MAD relaxed them, and then, with every mass set to 25 u, melted the middle of the stack at 5000 K, held it at 3200 K for 4.5 ps, cooled it to 1400 K in 9 ps and then to 100 K, and relaxed it. r²SCAN in our DFT code at 500 eV (PAW, Γ point, dipole correction) then relaxed it for up to 12 steps, towards 0.12 eV/Å. Atoms tagged 0 stayed where the potentials put them, and those tagged 2 moved as one body. The undoped stacks' and crystalline oxides' values were calculated beforehand in our DFT code, with the same PAW files. A threshold shift is the vacuum step of a blank, which is the same stack with a layer of HfO₂, less this stack's. The learned potential is poor for open 4f shells, so it melted La in place of Pm, and only the DFT relaxation tells the two apart. There Pm is trivalent, with its 4f electrons held in the core, so their levels are left out of the gap.", "check_against_measurements": "This method missed its check: for six elements, differences between mean shifts were 0.32 V off, where 0.25 was allowed and predicting no change gives 0.44. That supports a large change's direction, and not its size. The other quantities are unchecked. No measured shift was compared for Lu. No measured shift was compared for Pm.", "limits": "There is no silicon channel, gate metal or fixed charge, and the layer was put at the interface by hand. The potentials have no explicit long-range electrostatics. PET-MAD's energies favour large dipoles more than r²SCAN's do, so it probably exaggerates differences between layers. The slab's free faces can set its gap. The melt's height is fixed by an assumed volume for each oxide, which the added thickness mostly repeats.", "note": "This is one small glass. Its step scatters from glass to glass by 0.6 to 1.2 V, depending on the layer, so only the mean of many is a prediction. A state's shares are as our DFT code divides it among the atoms, and another division would give other shares.", "caution": "Some of these results are doubtful; see the notes after them.", "zero_of_the_shifts": "The blank only adds HfO₂ to HfO₂, which should shift nothing, yet its vacuum step lies 0.26 ± 0.05 V from that of the stack with no layer, for an unknown cause. So the zero of these shifts is unsure by about that much, and those from the blank were mostly more negative than the measured ones.", "threshold_shift_of_all_cells_V": {"mean": -0.465, "standard_error": 0.071, "cells": 128, "mean_from_the_stack_with_no_layer": -0.201}, "r2SCAN": {"vacuum_step_hafnia_less_silica_eV": -1.181, "slab_gap_eV": 4.208, "highest_filled_state_shares": {"O": 0.94, "Si": 0.01, "Hf": 0.03, "Pm": 0.01, "Lu": 0.0}, "lowest_empty_state_shares": {"O": 0.48, "Si": 0.0, "Hf": 0.32, "Pm": 0.19, "Lu": 0.0}, "threshold_shift_V": -0.743, "largest_force_left_eV_per_angstrom": 0.083, "dopants": {"Lu": {"effective_coordination_number": 4.89, "oxygen_bond_angstrom": 2.198, "share_of_its_oxygens_on_Si": 0.67, "share_of_its_oxygens_on_Hf": 0.5}, "Pm": {"effective_coordination_number": 5.5, "oxygen_bond_angstrom": 2.396, "share_of_its_oxygens_on_Si": 0.48, "share_of_its_oxygens_on_Hf": 0.66}}, "Si_O_Si_bridges": 40, "oxygens_on_one_Si": 16, "O_O_bonds": 0}, "structure_from_the_learned_potentials": {"cell_angstrom": [10.5, 10.5, 29.0], "elements": "O O O O O Si O Si O O O O Si O Si O Si O Si O O O O Si O Si Si Si O Si O O O Si O Si Si O Si Si O O Si O O Si O Si O O O O O O O Si Si O O O O Si O O O O O O Si O O Si O O O O Hf O Hf Hf Hf Hf O O O O O O O Hf O O O O O O Hf O Hf Hf O O O O O O Hf O O O O Hf O Hf O O O Hf O Hf O O O O Hf O O O O O Hf Hf Hf O O Hf Hf O O Hf O Hf Hf Hf O Pm O Pm O O O O O Pm O Pm O O O O Lu Lu Pm Pm", "tags": "11101000101010011001111111101001000111111101001000110011101000000100001011211122222121222121112122121111212211212121222222112212221211111211211211111111111111111111", "positions_angstrom": [[3.103, 1.069, 12.121], [2.576, 7.564, 9.646], [6.162, 5.235, 11.122], [7.817, 4.798, 7.858], [4.53, 3.378, 11.986], [1.522, 1.25, 6.107], [5.402, 3.393, 7.601], [4.64, 0.647, 6.238], [7.652, 7.04, 9.42], [2.52, 8.545, 5.287], [4.105, 4.352, 9.641], [1.077, 5.396, 6.588], [4.862, 10.497, 9.278], [9.558, 6.74, 7.819], [8.636, 4.002, 6.702], [9.549, 0.958, 9.261], [2.275, 6.59, 10.907], [3.071, 0.876, 5.993], [10.462, 2.067, 8.461], [3.277, 10.05, 9.34], [1.488, 7.331, 12.047], [9.368, 5.024, 9.923], [6.559, 7.771, 11.677], [0.195, 4.37, 10.523], [0.125, 10.227, 11.513], [9.24, 4.908, 13.208], [7.119, 8.366, 10.246], [1.106, 8.886, 6.004], [9.077, 8.923, 16.85], [4.436, 5.568, 5.606], [0.708, 10.421, 5.544], [0.522, 2.961, 9.768], [4.964, 9.688, 5.605], [10.241, 6.297, 6.4], [1.336, 2.779, 5.502], [6.725, 6.258, 12.299], [4.648, 4.747, 11.067], [8.314, 9.435, 10.513], [2.15, 6.447, 15.875], [9.267, 0.256, 10.764], [3.609, 5.857, 11.626], [10.357, 4.176, 12.12], [2.011, 4.146, 6.134], [3.774, 3.923, 16.152], [1.316, 8.785, 7.631], [4.153, 4.334, 8.086], [8.702, 1.329, 11.853], [5.995, 3.208, 6.077], [0.04, 7.7, 5.622], [4.352, 5.691, 7.227], [1.459, 5.319, 10.298], [8.327, 6.019, 12.405], [7.597, 3.036, 5.971], [9.241, 5.176, 5.732], [5.108, 1.186, 10.384], [4.558, 1.695, 11.818], [8.183, 9.177, 15.494], [9.753, 3.099, 7.443], [7.906, 7.618, 15.092], [5.626, 4.54, 5.212], [3.855, 8.33, 7.526], [4.02, 8.399, 5.896], [4.667, 7.1, 5.16], [5.421, 1.825, 5.473], [1.115, 1.322, 7.652], [5.897, 9.252, 9.556], [2.792, 3.655, 7.487], [5.012, 0.698, 7.823], [2.661, 8.774, 8.548], [3.067, 4.83, 5.092], [1.689, 10.298, 14.141], [8.626, 5.834, 8.788], [4.571, 9.377, 17.678], [4.29, 8.782, 14.215], [2.218, 2.03, 23.907], [7.241, 0.559, 18.364], [9.915, 4.758, 18.929], [7.105, 8.031, 18.69], [7.467, 8.428, 23.48], [2.216, 5.842, 22.384], [0.467, 8.429, 23.482], [0.467, 3.178, 23.482], [7.468, 6.955, 22.092], [8.834, 5.668, 20.222], [0.466, 9.68, 21.897], [4.548, 1.87, 18.18], [0.468, 1.707, 22.092], [5.718, 7.283, 23.906], [0.468, 4.43, 21.899], [5.543, 0.527, 16.991], [9.215, 9.722, 23.853], [3.861, 0.664, 15.805], [6.741, 3.674, 18.993], [3.993, 4.198, 18.998], [9.216, 2.03, 23.906], [9.357, 2.804, 18.978], [3.968, 8.428, 23.483], [7.466, 1.705, 22.092], [5.386, 3.693, 17.349], [5.716, 5.842, 22.384], [5.61, 6.265, 20.236], [1.495, 1.631, 17.316], [2.297, 6.292, 20.297], [9.461, 8.286, 20.05], [2.217, 7.281, 23.908], [0.058, 2.411, 14.902], [5.716, 0.592, 22.381], [9.217, 7.281, 23.907], [5.95, 5.656, 17.263], [2.366, 8.879, 19.305], [3.965, 4.428, 21.901], [0.852, 7.879, 20.054], [7.466, 9.679, 21.896], [3.665, 0.057, 13.954], [3.965, 9.678, 21.899], [6.74, 9.899, 15.723], [2.214, 9.723, 23.856], [2.216, 0.593, 22.382], [0.467, 6.956, 22.093], [9.217, 0.593, 22.381], [5.717, 2.032, 23.907], [5.716, 4.474, 23.858], [5.652, 1.312, 20.39], [6.285, 2.338, 16.152], [7.467, 3.177, 23.482], [3.967, 1.706, 22.093], [0.539, 6.53, 18.52], [3.966, 6.954, 22.096], [7.465, 4.429, 21.899], [2.214, 4.473, 23.859], [8.659, 9.504, 18.8], [9.217, 5.842, 22.383], [7.526, 1.99, 19.76], [1.092, 7.684, 15.713], [9.13, 0.681, 20.232], [2.446, 5.369, 18.543], [3.992, 2.441, 20.008], [9.216, 4.471, 23.855], [2.292, 1.376, 20.178], [7.08, 6.04, 18.958], [5.717, 9.723, 23.855], [0.519, 1.57, 19.121], [1.619, 3.047, 15.855], [3.967, 3.177, 23.483], [1.249, 3.796, 18.883], [0.265, 8.594, 13.301], [0.179, 10.214, 18.461], [5.425, 7.44, 15.546], [3.102, 6.186, 14.626], [3.113, 6.799, 17.174], [10.049, 5.783, 14.287], [8.702, 5.387, 17.529], [8.269, 3.754, 13.732], [2.147, 9.763, 17.066], [1.314, 5.09, 16.414], [7.712, 1.646, 14.02], [2.492, 2.993, 14.057], [5.825, 5.914, 13.62], [8.98, 10.02, 14.379], [5.408, 1.184, 13.112], [9.622, 6.675, 16.154], [4.052, 4.428, 14.097], [0.796, 1.745, 12.806], [4.627, 8.376, 19.781]]}, "structure_after_r2SCAN": {"cell_angstrom": [10.5, 10.5, 29.0], "elements": "O O O O O Si O Si O O O O Si O Si O Si O Si O O O O Si O Si Si Si O Si O O O Si O Si Si O Si Si O O Si O O Si O Si O O O O O O O Si Si O O O O Si O O O O O O Si O O Si O O O O Hf O Hf Hf Hf Hf O O O O O O O Hf O O O O O O Hf O Hf Hf O O O O O O Hf O O O O Hf O Hf O O O Hf O Hf O O O O Hf O O O O O Hf Hf Hf O O Hf Hf O O Hf O Hf Hf Hf O Pm O Pm O O O O O Pm O Pm O O O O Lu Lu Pm Pm", "tags": "11101000101010011001111111101001000111111101001000110011101000000100001011211122222121222121112122121111212211212121222222112212221211111211211211111111111111111111", "positions_angstrom": [[3.082, 1.19, 11.994], [2.549, 7.567, 9.626], [6.142, 5.3, 11.007], [7.817, 4.798, 7.858], [4.569, 3.433, 11.947], [1.522, 1.25, 6.107], [5.402, 3.393, 7.601], [4.64, 0.647, 6.238], [7.668, 7.054, 9.411], [2.52, 8.545, 5.287], [4.071, 4.311, 9.635], [1.077, 5.396, 6.588], [4.877, 10.5, 9.271], [9.558, 6.74, 7.819], [8.636, 4.002, 6.702], [9.5, 0.978, 9.206], [2.233, 6.595, 10.88], [3.071, 0.876, 5.993], [10.462, 2.067, 8.461], [3.297, 10.038, 9.348], [1.385, 7.307, 11.988], [9.384, 4.995, 9.886], [6.614, 7.802, 11.668], [0.207, 4.351, 10.49], [0.173, 10.37, 11.428], [9.198, 4.843, 13.114], [7.155, 8.389, 10.229], [1.106, 8.886, 6.004], [9.11, 8.988, 16.615], [4.436, 5.568, 5.606], [0.708, 10.421, 5.544], [0.542, 2.927, 9.768], [4.964, 9.688, 5.605], [10.241, 6.297, 6.4], [1.336, 2.779, 5.502], [6.753, 6.255, 12.21], [4.634, 4.807, 11.019], [8.364, 9.444, 10.489], [2.211, 6.536, 15.452], [9.266, 0.305, 10.715], [3.611, 5.932, 11.541], [10.372, 4.104, 12.078], [2.011, 4.146, 6.134], [3.717, 4.096, 16.162], [1.316, 8.785, 7.631], [4.153, 4.334, 8.086], [8.667, 1.361, 11.788], [5.995, 3.208, 6.077], [0.04, 7.7, 5.622], [4.352, 5.691, 7.227], [1.474, 5.289, 10.263], [8.332, 5.938, 12.247], [7.597, 3.036, 5.971], [9.241, 5.176, 5.732], [5.141, 1.221, 10.332], [4.56, 1.761, 11.735], [8.178, 9.187, 15.269], [9.753, 3.099, 7.443], [7.831, 7.626, 14.979], [5.626, 4.54, 5.212], [3.855, 8.33, 7.526], [4.02, 8.399, 5.896], [4.667, 7.1, 5.16], [5.421, 1.825, 5.473], [1.115, 1.322, 7.652], [5.925, 9.268, 9.55], [2.792, 3.655, 7.487], [5.012, 0.698, 7.823], [2.661, 8.774, 8.548], [3.067, 4.83, 5.092], [1.653, 10.429, 13.944], [8.626, 5.834, 8.788], [4.706, 9.341, 17.416], [4.141, 8.864, 14.269], [2.292, 1.938, 23.53], [7.307, 0.555, 18.053], [10.043, 4.675, 18.537], [7.1, 8.023, 18.433], [7.541, 8.336, 23.103], [2.29, 5.75, 22.008], [0.541, 8.337, 23.105], [0.542, 3.086, 23.105], [7.542, 6.863, 21.715], [8.962, 5.543, 19.871], [0.54, 9.588, 21.52], [4.632, 1.919, 17.921], [0.542, 1.614, 21.715], [5.792, 7.191, 23.529], [0.542, 4.337, 21.522], [5.567, 0.539, 16.744], [9.289, 9.63, 23.476], [3.795, 0.698, 15.71], [6.868, 3.667, 18.679], [4.067, 4.232, 18.771], [9.29, 1.938, 23.529], [9.533, 2.712, 18.752], [4.042, 8.336, 23.106], [7.54, 1.613, 21.715], [5.463, 3.726, 17.136], [5.79, 5.749, 22.007], [5.696, 6.205, 19.901], [1.403, 1.313, 17.035], [2.227, 6.103, 19.879], [9.438, 8.11, 19.786], [2.291, 7.189, 23.531], [0.049, 2.474, 14.788], [5.79, 0.5, 22.004], [9.291, 7.189, 23.53], [6.004, 5.7, 17.007], [2.602, 8.694, 19.03], [4.039, 4.336, 21.524], [0.881, 7.849, 19.631], [7.54, 9.587, 21.519], [3.632, 0.143, 13.852], [4.039, 9.586, 21.522], [6.784, 10.016, 15.43], [2.288, 9.631, 23.479], [2.29, 0.501, 22.006], [0.541, 6.864, 21.716], [9.291, 0.501, 22.004], [5.791, 1.94, 23.53], [5.79, 4.381, 23.481], [5.738, 1.32, 20.058], [6.201, 2.396, 15.798], [7.541, 3.085, 23.105], [4.041, 1.614, 21.716], [0.563, 6.545, 18.065], [4.041, 6.862, 21.719], [7.539, 4.336, 21.522], [2.288, 4.38, 23.482], [8.664, 9.392, 18.586], [9.291, 5.75, 22.006], [7.619, 1.969, 19.436], [1.172, 7.799, 15.311], [9.188, 0.558, 19.872], [2.586, 5.353, 18.024], [4.057, 2.464, 19.727], [9.29, 4.379, 23.478], [2.354, 1.359, 19.829], [7.206, 6.017, 18.674], [5.791, 9.631, 23.478], [0.577, 1.291, 18.832], [1.577, 2.997, 15.818], [4.041, 3.085, 23.106], [1.365, 3.742, 18.062], [0.33, 8.798, 13.136], [0.389, 9.8, 18.424], [5.448, 7.411, 15.34], [3.259, 6.181, 14.31], [3.163, 6.953, 16.762], [9.986, 5.758, 14.155], [8.768, 5.314, 17.225], [8.207, 3.699, 13.606], [2.357, 9.55, 16.85], [1.369, 5.219, 15.988], [7.678, 1.595, 13.85], [2.555, 2.914, 14.054], [5.872, 5.915, 13.537], [8.985, 9.975, 14.118], [5.402, 1.213, 13.025], [9.719, 6.712, 15.96], [4.132, 4.334, 14.071], [0.842, 1.82, 12.74], [4.76, 8.302, 19.487]]}, "notes_on_the_results": {"known_limit": "Where our DFT code holds a lanthanide's 4f shell in the core, it uses pslibrary's PAW files with an added f projector. That projector was set by agreement with VASP, so a repeat in VASP isn't wholly independent. "}, "run_times": ["melt and quench of 2 cells with the learned potential PET-MAD, 64 runs (164 atoms): 3,929 to 6,379 s each on 4 vCPUs (AMD EPYC).", "r²SCAN relaxation in our DFT code, 128 runs (164 atoms): 197 to 1,053 s each on 16 vCPUs (AMD EPYC, Intel Xeon).", "HSE06 single point in our DFT code, 4 runs (164 atoms): 778 to 956 s each on 16 vCPUs (AMD EPYC, Intel Xeon)."]}